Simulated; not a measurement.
{"material": "amorphous B₅₂C₃₈N₁₀ at 2.964 g/cm³", "family": "covalent amorphous films", "design": {"base": "B", "second": "C", "second_percent": 38, "third": "N", "third_percent": 10, "fourth": null, "fourth_percent": 0, "packing": 98}, "nominal_atomic_percent": {"B": 52.0, "C": 38.0, "N": 10.0}, "method": "One cell of this glass, which learned potentials quenched from the melt and DFT then relaxed. One cell's values scatter about the glass's. Springs hindered gas molecules from forming while it was hot, and where there is Si they also hinder any O from bonding to C or H. The density is an input. So fast a quench leaves far more dangling bonds than a real film has, and the composition may really crystallise or unmix. VASP then calculated the cells in r²SCAN+rVV10 at one k-point, without spin. A cell counts as relaxed if no force is over 0.15 eV/Å. A learned potential proposes how the ions follow a strain or a field, and directions in which it slides are pinned. That can leave one cell's modulus a fifth too high. The moduli are Voigt's averages, an upper bound. Neighbours are counted within 0.4 Å of the sum of their covalent radii but not across four-membered rings, and their means are over the atoms other than hydrogen. The mean bond length averages each kind of bond's median, and leaves out bonds to hydrogen. The formation energy is from the elements' crystals and molecules, whose runs had their own cutoff and k-meshes, with no correction. The electrons' responses are plain r²SCAN's. The spectrum is of independent electrons on a finer mesh, with the empty bands raised by HSE06's shift. The index is at 633 nm, from ε∞ in a finite field, with that spectrum's dispersion. A defect's absorption can pull a cell's index below √ε∞.", "check_against_measurements": {"summary": "Against measurements on deposited films, at their measured densities, this method's mean error, and its root-mean-square error in a change, were: Young's modulus 15% high and 31% (9 cases, and 4 with no value); index 31% high and 76% (10 cases, and 7 with no value); dielectric constant κ 4% low and 23% (13 cases, and 1 with no value). Over amorphous materials of all sorts, they were 1% high and 2% for 50 bond lengths, and 1% high and 13% for 53 coordination numbers. The index did no better than predicting no change. No formation energy or thermal conductivity was compared.", "properties": {"Young's modulus": {"bar": "missed, with an error in a change of 31%, against a bar of 22% and 143% for predicting no change", "least_change_taken_as_resolved": "37%"}, "dielectric constant κ": {"bar": "missed, with an error in a change of 23%, against a bar of 15% and 40% for predicting no change", "least_change_taken_as_resolved": "27%"}, "mean bond length": {"bar": "missed, with an error in a change of 2.7% among films, against a bar of 2% and 22% for predicting no change", "least_change_taken_as_resolved": "4%"}, "mean coordination number": {"bar": "missed, with an error in a change of 13% (15% among films), against a bar of 10% and 69% for predicting no change", "least_change_taken_as_resolved": "17%"}}, "failed": {"refractive index": "an error in a change of 76%, against a bar of 3.5% and 18% for predicting no change"}}, "atoms_in_the_cell": {"B": 52, "C": 38, "N": 10}, "density_g_per_cm3": 2.964, "youngs_modulus_gpa": 502.644, "mean_coordination": 4.3, "mean_bond_length_angstrom": 1.615, "formation_energy_ev_per_atom": 0.173, "pressure_gpa": 19.685, "bulk_modulus_gpa": 317.292, "shear_modulus_gpa": 203.34, "hse06_gap_between_levels_at_gamma_ev": 0.66, "failures": ["It gave no response to a field. Its ε∞ was very uneven or far too large, as a level in the gap can make it, and is left out."], "structure_from_the_learned_potential": {"cubic_cell_side_angstrom": 8.658, "positions_angstrom": {"B": [[3.736, 3.699, 3.22], [3.634, 7.754, 6.806], [8.201, 3.504, 4.795], [8.301, 5.905, 6.597], [0.118, 3.203, 7.606], [7.75, 1.564, 0.373], [5.804, 4.621, 1.761], [2.589, 2.415, 1.826], [1.901, 8.471, 1.677], [1.441, 2.89, 0.632], [0.132, 8.1, 5.57], [2.241, 7.174, 0.421], [0.123, 8.635, 1.643], [7.576, 6.341, 1.362], [3.239, 5.721, 4.811], [2.76, 0.14, 5.644], [6.397, 3.264, 2.937], [4.653, 5.023, 5.788], [6.344, 4.268, 6.342], [1.926, 7.351, 3.864], [5.767, 8.464, 8.333], [0.967, 4.779, 1.791], [4.572, 5.373, 7.548], [3.203, 2.989, 0.323], [4.658, 1.845, 4.89], [2.138, 3.117, 3.405], [3.846, 0.717, 2.973], [5.444, 4.4, 3.691], [1.068, 0.719, 7.76], [1.071, 5.05, 3.92], [1.549, 4.344, 6.918], [4.23, 7.698, 5.047], [5.293, 0.245, 2.28], [0.058, 7.146, 2.839], [5.426, 1.934, 2.437], [2.067, 5.397, 0.492], [6.366, 7.992, 3.451], [5.617, 2.401, 8.478], [8.102, 1.395, 6.167], [3.578, 4.635, 8.632], [7.583, 8.211, 7.924], [6.494, 7.392, 5.973], [7.362, 5.871, 4.409], [3.719, 0.523, 0.48], [3.572, 1.771, 7.133], [4.254, 3.909, 1.38], [0.013, 2.163, 2.762], [4.979, 6.951, 1.488], [2.416, 6.266, 1.863], [3.712, 6.237, 6.325], [7.066, 1.259, 4.19], [2.042, 6.516, 6.126]], "C": [[6.573, 1.54, 6.574], [8.413, 0.692, 4.704], [8.071, 4.411, 8.333], [6.042, 5.932, 8.048], [3.855, 3.765, 6.056], [1.046, 8.209, 0.315], [4.409, 4.951, 2.593], [3.465, 6.924, 3.863], [3.908, 6.341, 2.501], [1.202, 6.111, 2.856], [2.225, 1.285, 6.697], [4.951, 2.827, 3.69], [0.277, 2.794, 6.008], [8.426, 5.057, 0.855], [1.133, 3.193, 2.193], [2.452, 3.7, 5.766], [6.557, 1.079, 8.066], [5.659, 3.071, 1.282], [1.718, 2.354, 5.712], [2.135, 4.043, 8.336], [0.459, 2.027, 8.496], [0.783, 1.077, 3.736], [6.045, 5.008, 4.982], [5.917, 0.973, 5.27], [7.205, 5.096, 7.396], [5.828, 2.85, 6.877], [6.648, 0.822, 2.672], [1.992, 1.839, 4.303], [3.2, 8.01, 8.218], [7.81, 1.175, 1.833], [6.076, 5.965, 0.927], [3.32, 1.062, 4.398], [5.722, 8.151, 4.914], [1.062, 8.452, 2.979], [7.283, 6.796, 3.111], [6.194, 7.33, 7.477], [2.392, 4.398, 4.437], [8.35, 7.6, 0.507]], "N": [[8.453, 4.851, 4.446], [2.938, 0.899, 1.759], [8.572, 0.138, 6.93], [5.0, 8.332, 0.933], [7.821, 6.875, 5.624], [1.039, 5.694, 6.709], [4.495, 2.6, 6.289], [7.532, 2.731, 3.749], [4.095, 1.842, 8.457], [1.599, 7.699, 5.333]]}}, "structure_relaxed_by_dft": {"cubic_cell_side_angstrom": 8.658, "positions_angstrom": {"B": [[3.704, 3.698, 3.224], [3.604, 7.741, 6.771], [8.223, 3.513, 4.802], [8.336, 5.885, 6.598], [0.167, 3.229, 7.535], [7.719, 1.565, 0.377], [5.908, 4.626, 1.822], [2.569, 2.391, 1.872], [1.875, 8.415, 1.639], [1.389, 2.886, 0.645], [0.121, 8.067, 5.534], [2.211, 7.117, 0.393], [0.073, 8.624, 1.614], [7.688, 6.397, 1.232], [3.269, 5.722, 4.762], [2.754, 0.142, 5.662], [6.427, 3.3, 2.934], [4.668, 5.02, 5.759], [6.374, 4.229, 6.344], [1.928, 7.341, 3.828], [5.766, 8.448, 8.363], [1.029, 4.781, 1.888], [4.58, 5.345, 7.51], [3.205, 2.97, 0.41], [4.622, 1.863, 4.904], [2.118, 3.091, 3.38], [3.782, 0.586, 3.028], [5.483, 4.439, 3.66], [1.039, 0.751, 7.723], [1.09, 5.059, 3.96], [1.653, 4.394, 6.902], [4.24, 7.669, 5.077], [5.26, 0.255, 2.328], [0.011, 7.105, 2.843], [5.422, 1.957, 2.491], [1.711, 5.403, 0.49], [6.346, 8.005, 3.5], [5.61, 2.366, 8.505], [8.035, 1.448, 6.182], [3.583, 4.56, 8.512], [7.526, 8.289, 7.9], [6.498, 7.396, 6.009], [7.364, 5.86, 4.441], [3.725, 0.468, 0.504], [3.554, 1.772, 7.17], [4.322, 3.914, 1.362], [8.642, 2.166, 2.766], [4.993, 6.913, 1.468], [2.374, 6.269, 1.856], [3.734, 6.235, 6.295], [7.043, 1.325, 4.241], [2.047, 6.537, 6.075]], "C": [[6.552, 1.572, 6.594], [8.39, 0.612, 4.616], [8.184, 4.47, 8.292], [6.049, 5.901, 8.056], [3.863, 3.772, 6.078], [1.049, 8.248, 0.226], [4.387, 4.939, 2.559], [3.474, 6.948, 3.829], [3.885, 6.329, 2.442], [1.195, 6.111, 2.895], [2.212, 1.283, 6.704], [4.922, 2.849, 3.703], [0.252, 2.751, 5.974], [8.633, 5.181, 0.768], [1.079, 3.188, 2.179], [2.458, 3.7, 5.749], [6.551, 1.06, 8.068], [5.678, 3.058, 1.311], [1.71, 2.352, 5.699], [2.138, 4.034, 8.341], [0.404, 2.057, 8.485], [0.761, 1.066, 3.704], [6.08, 4.974, 4.995], [5.889, 1.007, 5.287], [7.214, 5.071, 7.417], [5.811, 2.856, 6.926], [6.635, 0.842, 2.704], [1.972, 1.842, 4.296], [3.196, 7.947, 8.234], [7.786, 1.185, 1.838], [6.163, 5.962, 0.956], [3.286, 1.051, 4.421], [5.717, 8.153, 4.955], [1.011, 8.423, 2.942], [7.263, 6.837, 3.18], [6.141, 7.317, 7.486], [2.445, 4.376, 4.393], [8.325, 7.667, 0.406]], "N": [[8.486, 4.854, 4.487], [2.91, 0.837, 1.784], [8.526, 0.187, 6.859], [5.015, 8.31, 0.955], [7.821, 6.855, 5.652], [1.088, 5.709, 6.688], [4.474, 2.587, 6.331], [7.54, 2.747, 3.758], [4.092, 1.818, 8.5], [1.585, 7.707, 5.295]]}}, "run_times": ["melt and quenches on learned NEPs in LAMMPS, and an anneal on PET-MAD-S 1.6, 6 runs (100 atoms): 5,242 to 8,051 s each on 4 vCPUs (AMD EPYC).", "r²SCAN+rVV10 relaxation in VASP, 6 runs (100 atoms): 359 to 1,328 s each on 16 vCPUs (AMD EPYC, Intel Xeon).", "r²SCAN response to a field in VASP, 4 runs (100 atoms): 748 to 1,173 s each on 16 vCPUs (AMD EPYC).", "r²SCAN+rVV10 force constants in VASP, 4 runs (100 atoms): 260 to 671 s each on 16 vCPUs (AMD EPYC, Intel Xeon).", "r²SCAN+rVV10 elastic constants in VASP, 5 runs (100 atoms): 469 to 973 s each on 16 vCPUs (AMD EPYC, Intel Xeon).", "HSE06 levels in VASP, 4 runs (100 atoms): 47 to 132 s each on 16 vCPUs (AMD EPYC, Intel Xeon).", "r²SCAN optical spectrum in VASP, 4 runs (100 atoms): 125 to 212 s each on 16 vCPUs (AMD EPYC, Intel Xeon).", "r²SCAN+rVV10 elastic constants in VASP, with no result: 362 s on 16 vCPUs (Intel Xeon)."]}